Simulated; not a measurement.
{"formula": "C21H14BrClN2", "space_group": "P-1", "property": "point defect", "of": {"defect": "O on Cl's site"}, "method": {"name": "r²SCAN+rVV10 supercell at one k-point, searched from several starting structures in PBEsol, relaxed in VASP, given its energies by single points in our DFT code, corrected for its size, and set against HSE06's band edges", "program": "VASP 6.6.1 for the supercells' structures, with our DFT code for their energies, our DFT code for the band edges and the permittivity, and pydefect 0.10.1 for the correction", "known_error": "Twenty-four acceptors' levels were 0.26 eV from measured ones on average, and mostly too deep; formation energies were 0.5 eV off for Schottky and Frenkel pairs, nearly all in halides, and a like calculation of neutral oxygen vacancies was 0.8 eV off. All those tests but the oxygen vacancies' had VASP's energies for the supercells, and not our DFT code's. The cells weren't relaxed again in our DFT code, which would usually change the energies only slightly. A capture's relaxation and emission peak are more sensitive to that."}, "notes": ["Charges from +1 to −1 were calculated, in a supercell of 156 atoms whose images lie 10.3 Å apart. There, at one mean-value k-point, away from Γ, VASP relaxed nine defect structures with PBEsol, and then, with r²SCAN+rVV10, the best at each charge that the defect held. A relaxation stops, often at its first step in the second functional, once it is predicted to gain under 4 meV more in the first or 8 meV in the second, and that gain is counted. One that runs out of steps may have up to 50 meV left. The size correction (after Kumagai and Oba) uses a static permittivity of 2.6 to 4.2 by axis.", "The remaining notes are on the crystal's structure and ground state.", "In a crystal of molecules, the gap in r²SCAN+rVV10 was typically 35 to 45% narrower than by G₀W₀ in our tests."], "caution": "Some of these results are doubtful; see the notes after them.", "values": {"host_band_gap_eV": 4.02, "stable_charges": [0, -1], "transition_levels": [{"charges": "0/-1", "above_valence_band_eV": 2.2, "below_conduction_band_eV": 1.82}], "formation_energy_with_fermi_level_at_valence_band_top_eV": {"+1": null, "0": 0.6, "-1": 2.8}, "formation_energy_with_fermi_level_in_mid_gap_eV": 0.6, "growth_for_these_energies": {"chemical_potentials_from_elements_at_0_K_eV": {"O": -2.56, "Cl": -1.92}, "in_equilibrium_with": ["the phases into which the crystal would decompose, in its place", "elemental C", "N₂ gas at 1000 K and 1 bar", "solid CH₄ from the Materials Project", "solid NH₄Cl from the Materials Project", "solid H₂O from the Materials Project"]}, "unpaired_electrons": {"0": 1, "-1": 0}, "capture_of_a_carrier": {"charge_before": -1, "captures": "hole", "zero_phonon_line_eV": 2.2, "relaxation_energy_eV": 0.18, "mean_phonon_energy_meV": 85, "huang_rhys_factor": null, "classical_barrier_to_nonradiative_capture_eV": null, "emission_peak_if_radiative_eV": 2.01, "emission_width_at_300_K_eV": 0.31}}, "structure": {"cell": {"a": 5.809, "b": 8.802, "c": 16.182, "alpha": 85.43, "beta": 85.9, "gamma": 87.03}, "sites": [["C", "2i", 0.0049, 0.2645, 0.3325], ["C", "2i", 0.026, 0.6347, 0.2248], ["C", "2i", 0.0442, 0.0752, 0.851], ["C", "2i", 0.0648, 0.6368, 0.7327], ["C", "2i", 0.1664, 0.8447, 0.1353], ["C", "2i", 0.1757, 0.3395, 0.3689], ["C", "2i", 0.1865, 0.2877, 0.762], ["C", "2i", 0.19, 0.6022, 0.8778], ["C", "2i", 0.2029, 0.6991, 0.1734], ["C", "2i", 0.2205, 0.142, 0.8], ["C", "2i", 0.2253, 0.6608, 0.7952], ["C", "2i", 0.2276, 0.1691, 0.4968], ["C", "2i", 0.3092, 0.2844, 0.4392], ["C", "2i", 0.3352, 0.6365, 0.9375], ["C", "2i", 0.3536, 0.1161, 0.5635], ["C", "2i", 0.352, 0.7053, 0.4825], ["C", "2i", 0.413, 0.7529, 0.7735], ["C", "2i", 0.4392, 0.2132, 0.1676], ["C", "2i", 0.4362, 0.8213, 0.4272], ["C", "2i", 0.4813, 0.2709, 0.0858], ["C", "2i", 0.4795, 0.6538, 0.5493], ["H", "2i", 0.0509, 0.8496, 0.6519], ["H", "2i", 0.0446, 0.5322, 0.8965], ["H", "2i", 0.0719, 0.9614, 0.8807], ["H", "2i", 0.0626, 0.1214, 0.4896], ["H", "2i", 0.1906, 0.6555, 0.4728], ["H", "2i", 0.3028, 0.8957, 0.0947], ["H", "2i", 0.3031, 0.5937, 1.0017], ["H", "2i", 0.322, 0.3402, 0.7215], ["H", "2i", 0.2911, 0.0265, 0.6079], ["H", "2i", 0.2942, 0.1422, 0.1853], ["H", "2i", 0.3671, 0.636, 0.1644], ["H", "2i", 0.3851, 0.0808, 0.7896], ["H", "2i", 0.4154, 0.564, 0.5932], ["H", "2i", 0.4448, 0.7981, 0.7097], ["N", "2i", 0.0638, 0.4891, 0.2677], ["N", "2i", 0.2101, 0.4768, 0.3294], ["Br", "2i", 0.2896, 0.2184, 0.0029], ["Cl", "2i", 0.2735, 0.8916, 0.3454]], "relaxed_in": "r²SCAN+rVV10", "starting_structure": "a measured one from the Crystallography Open Database"}, "ground_state": {"method": "r²SCAN+rVV10", "program": "our DFT code", "energy_above_hull_meV_per_atom": 283, "magnetic_order": "none"}, "notes_on_the_results": {"notes": ["Aligned by the mean electrostatic potential, HSE06's valence-band top lies 0.35 eV below r²SCAN+rVV10's, and its conduction-band bottom 0.36 eV above r²SCAN+rVV10's, whose gap is 3.30 eV with the supercell's settings. Unless it is said below, a deep level stays put while those edges move, so its depth changes by that edge's shift.", "The formation energies and levels are from single points in our DFT code with r²SCAN+rVV10, at the same k-point, on the structures that VASP relaxed: the perfect cell's and the defect's at charges of +1, 0 and −1. The elements' energies are our DFT code's too, as the chemical potentials are. The structures, the spins, the orbitals that decide which states count and the relaxation that follows a capture are VASP's. So are r²SCAN's own gap and band edges above.", "At a charge of −1, it has 1 C at 1.28 Å, where Cl had 1 C at 1.74 Å, and lies 0.5 Å off the site. At a charge of 0, with one unpaired electron and 64% of the atoms' spin on one O and three C, it has 1 C at 1.25 Å, where Cl had 1 C at 1.74 Å, and lies 0.4 Å off the site.", "By these energies the crystal can't form from Br₂, Cl₂, H₂ and N₂ at 1000 K and 1 bar (−1.08 eV for Br, −1.20 eV for Cl, −0.71 eV for H and −1.03 eV for N), so, of the growths that its competing phases allow, the one that needs the least of those gases is taken, whether or not it is the best. These energies put the crystal 283 meV per atom above its competing phases of other formulas, so it is taken as level with them, which narrows the chemical potentials' range or fixes them.", "At a charge of −1 the defect can capture a hole from the valence-band top, which frees 2.20 eV. The atoms then move, by 2.0 amu^½ Å in mass-weighted distance, and give 0.18 eV to phonons, so the emission peaks at 2.01 eV. By the forces that set off that motion, the phonons' mean energy is 85 meV. That makes the band 0.29 eV wide at half its height in the cold, and 0.31 eV at 300 K. The classical barrier to capture and the Huang–Rhys factor are too sensitive to the small forces that were left on the initial structure to be given. Any error in HSE06's gap passes into these energies. Stiff modes rule the phonons' mean energy, and far softer ones the atoms' motion, so a Huang–Rhys factor made from that energy couldn't be trusted. In our tests in GaN, this method's emission peaks were 0.15 to 0.9 eV too low.", "With the Fermi level less than 1.21 eV below the conduction-band bottom its energy is below zero, so it would form until it had pushed the Fermi level back. No growth is in equilibrium with so unstable a crystal. Its own atoms' chemical potentials are on average 0.28 eV higher than those that are used, and one element's may be many times that, which would shift the formation energies, but not the levels.", "At a charge of +1, where it isn't stable, the last carriers may be the band's own, which only so small a cell holds near the defect. Only the nearest neighbours are listed, so longer bonds may be left out. HSE06 often makes so wide a gap too narrow, by a few tenths of an eV or, in the widest, by over 2 eV, so levels may lie further from one edge or both than is given, and one just inside the true gap may be missed. The edges' error also passes into the formation energies of charged states, and of those with a shallow or localised carrier.", "At one or more charges, the potentials at the distant atoms, on which the correction for the supercell's size is aligned, disagree among themselves. So that correction is unusually uncertain there, and the values that it's likeliest to spoil aren't given.", "The remaining notes are on the crystal's structure and ground state.", "Its volume ends 7% smaller than in the measured structure from which it began. The calculation leaves out thermal and zero-point expansion."]}, "run_times": {"this_property": ["Our DFT code, r²SCAN single point, 2 runs (78 atoms): 12 s (12 k-points) and 40 s (56 k-points) on 16 vCPUs (Intel Xeon).", "Our DFT code, r²SCAN single point with band energies, 4 runs (78 atoms): from 16 s (24 k-points, bands at 4 k-points) to 74 s (12 k-points, bands at 59 k-points) on 16 vCPUs (Intel Xeon), summing to 2.6 min.", "Our DFT code, HSE06 single point with band energies (78 atoms, 8 k-points, bands at 4 k-points): 5.5 min on 32 vCPUs (Intel Xeon).", "Our DFT code, r²SCAN DFPT Γ-point phonons, permittivity and Born charges with their ground state (78 atoms, 12 k-points, further k-points of its own for the field's response): 4.8 min on 16 vCPUs (Intel Xeon).", "pydefect, finite-size charge corrections, 10 runs: 2 to 4 s each on 4 vCPUs, summing to 27 s.", "Our DFT code, r²SCAN+rVV10 single point, 4 runs (156 atoms, 1 k-point): from 48 s (charged cell) to 2.5 min (spin-polarised) on 4 vCPUs (Intel Xeon), summing to 5.9 min.", "Our DFT code, r²SCAN+rVV10 single point with band energies (78 atoms, 24 k-points, bands at 4 k-points): 2.0 min on 4 vCPUs (Intel Xeon).", "Its runs, timed or not, include those on the perfect crystal, and any on an element, but not those behind its hull of competing phases."]}}